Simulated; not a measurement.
{"formula": "Ba2PaZrO6", "space_group": "P4/mmm", "property": "orbital make-up of the electronic states", "method": {"name": "r²SCAN, with Löwdin's projections of the states", "program": "our DFT code", "known_error": "In our tests on 61 crystals, our DFT code and VASP agreed within 0.05 eV on a centre and 1 point on a share nine times in ten, but another choice of orbitals often changes a share by 10 to 60% of itself, and typically moves a centre by 0.1 eV, or by 0.3 for an early metal's d and 0.7 for a metal's p."}, "notes": ["Our DFT code projects the states on free atoms' orbitals, made orthogonal by Löwdin's method, and our own script averages over energy, so counts and shares are approximate.", "A shell's centre is the mean energy of the middle 80% of its filled states, over all its element's atoms, and its marks are the means around their 10% and 90% points. Its count includes its share of the bonds, so a formally empty shell has one too.", "What a shell has below the lowest energy that is counted, as in the 2s bands of N, O and F, is left out, so its count can be short.", "Energies are from the Fermi level, and states are counted down to −12 eV, or −17 for Ba 5p. A shell may have gaps between its marks, so its centre is a mean and needn't be a level. Weight in a distant band can pull a mark far out, and the centre too.", "In reality the 5f states of Pa are much changed by spin–orbit coupling and by correlation, which are left out, so their figures are only a rough guide.", "Densities of states are of both spins, and are converged to about 5%, except beside narrow peaks and in dips. Those at the Fermi level are averaged over about 0.1 eV, so beside a steep edge they take in its tail.", "The rest of the states lies in shells that aren't named, such as most elements' outer s, or in no orbital, as between the atoms. Most metals' empty p shells aren't projected on, so their neighbours' counts and shares take in part of that weight.", "The empty d shell of Ba is projected on for the shares, and not for the counts.", "The d shells of Ba and Pa are wide enough to take in part of the neighbours' states, so their weight in the filled states and at the Fermi level can be too high.", "These states are calculated without spin–orbit coupling, which would split Ba 5p.", "The remaining notes are on the crystal's structure and ground state.", "Few compounds of Pa have been made, so a missing competing phase is likelier than usual.", "A partly filled 5f shell has several states in r²SCAN, and a calculation can end in one that is up to 0.1 eV per atom above the lowest, with another gap and another ranking of the magnetic orders.", "r²SCAN can give a metal moments that are too large, or that the real one lacks, and can choose the wrong order."], "caution": "The crystal's structure or ground state is in some doubt; see the notes after the results.", "structure": {"cell": {"a": 4.349, "c": 8.703}, "sites": [["Ba", "2g", 0, 0, 0.2724], ["Pa", "1c", 0.5, 0.5, 0], ["Zr", "1d", 0.5, 0.5, 0.5], ["O", "2e", 0, 0.5, 0.5], ["O", "2f", 0, 0.5, 0], ["O", "2h", 0.5, 0.5, 0.2614]], "relaxed_in": "r²SCAN", "starting_structure": "a calculated one from the Alexandria database"}, "values": {"filled_shells": {"Ba 5p": {"electrons_per_atom": 5.9, "centre_eV": -15.28, "lower_mark_eV": -15.5, "upper_mark_eV": -15.0}, "Pa 6d": {"electrons_per_atom": 1.5, "centre_eV": -6.79, "lower_mark_eV": -7.6, "upper_mark_eV": -5.7}, "Pa 5f": {"electrons_per_atom": 1.9, "centre_eV": -3.17, "lower_mark_eV": -6.4, "upper_mark_eV": 0.0}, "Zr 4d": {"electrons_per_atom": 1.9, "centre_eV": -6.53, "lower_mark_eV": -7.4, "upper_mark_eV": -3.4}, "O 2p": {"electrons_per_atom": 4.9, "centre_eV": -5.79, "lower_mark_eV": -7.2, "upper_mark_eV": -4.6}}, "states_at_the_fermi_level_per_eV_per_atom": 0.43, "mean_states_per_eV_per_atom_in_ranges_from_the_fermi_level": {"−1.5 to 0 eV": 0.066, "−0.3 to 0 eV": 0.31, "0 to 0.3 eV": 0.13, "0 to 1.5 eV": 0.49}, "shares_at_the_fermi_level_percent": {"Pa 5f": 88, "Zr 4d": 6, "Ba 5d": 4, "O 2p": 1, "the rest": 1}, "states_at_the_fermi_level_per_eV_per_atom_of_its_element": {"Ba 5d": 0.086, "Pa 6d": 0.018, "Pa 5f": 3.75, "Zr 4d": 0.26, "O 2p": 0.004}}, "ground_state": {"method": "r²SCAN", "program": "our DFT code", "energy_above_hull_meV_per_atom": 49, "magnetic_order": "ferromagnetic", "kind_of_order_is_decided_in_this_method": false}, "notes_on_the_results": {"notes": ["Within 1.5 eV of the Fermi level the density of states, per eV and atom and averaged over about 0.1 eV, is highest (1.65) at the upper end of that range. Unaveraged, it is under 0.002, as in a gap or a very light band, from about −3.65 to −0.50 eV.", "The remaining notes are on the crystal's structure and ground state.", "The ground state's moments on protactinium are the spins alone, without the orbital moments that spin–orbit coupling brings. The real moments on protactinium, and their order, may be quite different, or they may vanish.", "The magnetic order is undecided, since the lowest states are too close to rank with confidence.", "r²SCAN puts the filled 5f levels of protactinium too high and the empty ones too low, which can close a gap, and then makes its magnetic order unreliable. Such salts are usually insulators, so the real crystal may well have a gap."]}, "run_times": {"this_property": ["Our DFT code, r²SCAN single point with density of states, 2 runs (10 atoms, 256 k-points, 1,800-point k-mesh for the density of states, spin-polarised): 20 to 40 s each on 16 vCPUs.", "Of these, the runs added for the analysis of the shells (methods run: r²SCAN) used 5.3 vCPU-minutes.", "Of these, the runs added for the analysis of the Fermi level (methods run: r²SCAN) used 11 vCPU-minutes.", "A calculation may also rest on runs that weren't added for it."]}}